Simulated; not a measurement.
{"material": "amorphous SiO₂/largely crystalline HfO₂ with an oxide layer of 75% Mo and 25% Ti", "family": "dipole layers between amorphous silica and largely crystalline hafnia", "design": {"dopant": "Mo", "codopant": "Ti", "share": 25}, "added_cations_1e14_per_cm2": {"Mo": 5.44, "Ti": 1.81}, "method": "Learned potentials made this structure. NEP89 quenched the two films, and PET-MAD relaxed them, and then, with every mass set to 25 u, melted the middle of the stack at 5000 K, held it at 3200 K for 4.5 ps, cooled it to 1400 K in 9 ps and then to 100 K, and relaxed it. r²SCAN at 500 eV (PAW, Γ point, dipole correction) then relaxed it for up to 12 steps, towards 0.12 eV/Å. Atoms tagged 0 stayed where the potentials put them, and those tagged 2 moved as one body. The undoped stacks' and crystalline oxides' values were calculated beforehand in the DFT code, with the same PAW files. A threshold shift is the vacuum step of a blank, which is the same stack with a layer of HfO₂, less this stack's.", "check_against_measurements": "This method missed its check: for six elements, differences between mean shifts were 0.32 V off, where 0.25 was allowed and predicting no change gives 0.44. That supports a large change's direction, and not its size. The other quantities are unchecked. No measured shift was compared for Mo. Measured with Ti alone, in other stacks: about +0.25 V for 1 nm of its oxide (Maeng et al., Applied Physics Letters 96, 082905, 2010).", "limits": "There is no silicon channel, gate metal or fixed charge, and the layer was put at the interface by hand. The potentials have no explicit long-range electrostatics. PET-MAD's energies favour large dipoles more than r²SCAN's do, so it probably exaggerates differences between layers. The slab's free faces can set its gap. The melt's height is fixed by an assumed volume for each oxide, which the added thickness mostly repeats.", "note": "This is one small glass. Its step scatters from glass to glass by 0.6 to 1.2 V, depending on the layer, so only the mean of many is a prediction. A state's shares are as the DFT code divides it among the atoms, and another division would give other shares.", "zero_of_the_shifts": "The blank only adds HfO₂ to HfO₂, which should shift nothing, yet its vacuum step lies 0.26 ± 0.05 V from that of the stack with no layer, for an unknown cause. So the zero of these shifts is unsure by about that much, and those from the blank were mostly more negative than the measured ones.", "threshold_shift_of_all_cells_V": {"mean": -0.298, "standard_error": 0.073, "cells": 119, "mean_from_the_stack_with_no_layer": -0.015}, "r2SCAN": {"vacuum_step_hafnia_less_silica_eV": -2.284, "slab_gap_eV": 1.951, "highest_filled_state_shares": {"O": 0.97, "Si": 0.03, "Hf": 0.0, "Mo": 0.0, "Ti": 0.0}, "lowest_empty_state_shares": {"O": 0.35, "Si": 0.0, "Hf": 0.04, "Mo": 0.61, "Ti": 0.0}, "threshold_shift_V": 1.268, "largest_force_left_eV_per_angstrom": 0.086, "dopants": {"Mo": {"effective_coordination_number": 4.16, "oxygen_bond_angstrom": 1.808, "share_of_its_oxygens_on_Si": 0.0, "share_of_its_oxygens_on_Hf": 0.54}, "Ti": {"effective_coordination_number": 4.65, "oxygen_bond_angstrom": 1.899, "share_of_its_oxygens_on_Si": 0.11, "share_of_its_oxygens_on_Hf": 0.56}}, "Si_O_Si_bridges": 47, "oxygens_on_one_Si": 2, "O_O_bonds": 0}, "structure_from_the_learned_potentials": {"cell_angstrom": [10.5, 10.5, 30.0], "elements": "O Si O O O Si Si Si Si O O Si O O O O Si O O O O O O Si O Si O O O O O Si O O O O Si O O Si O O Si O Si Si O O O Si Si Si Si O Si Si O Si O O O Si Si O O O O O O O O O O Hf O O O Hf Hf Hf O O O Hf O O O O Hf Hf Hf Hf O Hf Hf O O O O O Hf Hf O O O Hf Hf Hf O O O O O O O Hf O O O O O O O Hf O O Hf Hf Hf O O Hf O O O O Hf O O O O O O Hf O O O O Mo O O Ti O O O O Ti O O O O O Mo O O O Mo Mo O O Mo O Mo O", "tags": "100111011111110000011000110101110111101010111000010100011101000001110001222211122121211111112122112221212221222211121112211212122111221122112212111111111111111111111111111111", "positions_angstrom": [[4.679, 10.271, 11.732], [4.524, 10.298, 5.708], [1.972, 4.996, 6.254], [3.166, 10.431, 9.644], [1.951, 4.169, 10.49], [2.658, 3.127, 11.579], [3.104, 3.962, 6.825], [9.812, 6.587, 12.144], [5.77, 9.264, 11.049], [0.862, 8.569, 10.111], [9.715, 6.627, 10.479], [0.634, 9.124, 11.63], [2.551, 1.537, 11.57], [7.816, 3.625, 10.633], [4.598, 0.019, 7.346], [3.506, 0.895, 5.045], [0.924, 6.164, 6.72], [7.426, 4.479, 6.102], [9.435, 8.549, 8.418], [5.68, 8.446, 14.768], [7.31, 9.602, 11.377], [1.912, 10.171, 6.65], [0.801, 6.593, 8.289], [9.848, 1.529, 6.053], [0.049, 7.959, 12.569], [7.23, 5.38, 13.486], [3.828, 8.836, 5.484], [8.03, 1.478, 11.951], [4.62, 3.964, 6.158], [3.721, 6.263, 16.057], [4.17, 5.951, 10.408], [10.422, 7.538, 9.296], [3.237, 8.404, 8.003], [3.428, 3.504, 16.372], [5.858, 5.507, 12.596], [0.27, 5.47, 12.802], [3.149, 0.086, 11.263], [7.57, 10.186, 7.302], [7.705, 3.835, 13.27], [2.565, 8.672, 6.529], [9.995, 10.273, 11.672], [9.697, 3.078, 6.459], [8.393, 3.036, 12.043], [5.528, 7.787, 11.599], [5.592, 6.244, 11.168], [2.15, 1.126, 5.928], [9.974, 0.565, 7.366], [9.91, 5.659, 6.336], [6.497, 2.114, 6.689], [3.441, 4.598, 9.897], [7.138, 0.727, 6.118], [8.513, 0.171, 11.169], [8.919, 4.444, 6.808], [8.658, 4.427, 8.426], [4.135, 9.626, 8.631], [7.336, 4.544, 9.384], [5.473, 9.223, 9.443], [0.505, 3.964, 13.311], [6.092, 4.233, 8.304], [2.11, 9.616, 12.044], [2.488, 2.455, 6.824], [8.942, 10.105, 8.184], [6.124, 3.7, 6.76], [1.508, 7.546, 6.046], [8.492, 1.073, 5.273], [6.783, 5.905, 10.094], [8.653, 0.372, 9.57], [9.999, 3.091, 12.361], [3.309, 4.565, 8.29], [6.03, 0.002, 5.172], [0.724, 1.404, 5.196], [4.146, 3.453, 10.898], [3.58, 2.709, 23.137], [5.33, 3.826, 23.418], [0.084, 5.236, 22.936], [5.324, 5.196, 24.887], [1.894, 6.679, 20.981], [6.971, 0.165, 20.758], [7.116, 5.455, 20.768], [7.083, 1.242, 24.528], [7.081, 10.486, 22.946], [8.731, 1.285, 21.191], [1.829, 10.446, 24.9], [5.596, 2.914, 19.244], [7.078, 7.96, 23.128], [5.309, 9.448, 21.305], [7.052, 9.165, 19.309], [1.813, 9.288, 21.276], [7.078, 5.458, 17.068], [3.56, 0.066, 20.777], [0.06, 5.367, 20.834], [1.687, 2.616, 19.689], [3.569, 5.236, 22.936], [8.894, 2.658, 19.725], [8.834, 3.824, 23.421], [8.827, 5.199, 24.888], [1.876, 1.304, 21.213], [5.386, 4.094, 21.132], [8.836, 10.447, 24.898], [5.331, 10.447, 24.901], [5.328, 9.077, 23.428], [5.529, 7.882, 18.947], [3.577, 10.485, 22.944], [0.066, 3.951, 19.39], [0.083, 2.709, 23.139], [3.574, 6.488, 24.522], [1.831, 3.827, 23.424], [0.068, 0.105, 20.904], [0.082, 10.487, 22.94], [0.077, 7.961, 23.132], [5.334, 2.389, 24.947], [1.823, 7.64, 24.951], [8.849, 4.063, 21.3], [7.383, 6.612, 19.018], [7.342, 4.085, 19.229], [3.582, 1.24, 24.528], [5.3, 4.702, 17.886], [8.831, 6.589, 21.089], [7.074, 5.677, 15.069], [1.833, 2.389, 24.955], [5.328, 7.637, 24.95], [2.936, 8.634, 15.031], [7.236, 1.562, 19.13], [7.076, 6.49, 24.517], [0.228, 9.093, 19.498], [7.073, 5.235, 22.932], [3.637, 5.288, 20.706], [8.829, 9.077, 23.424], [0.083, 1.238, 24.528], [8.811, 9.304, 21.218], [1.392, 5.244, 17.17], [8.87, 7.992, 19.593], [7.085, 2.71, 23.134], [8.824, 7.639, 24.948], [1.6, 7.903, 17.74], [1.838, 4.123, 21.257], [1.826, 9.077, 23.425], [3.576, 7.96, 23.137], [5.165, 1.37, 20.584], [1.44, 2.579, 17.525], [1.827, 5.197, 24.898], [8.832, 2.39, 24.954], [3.276, 6.311, 18.928], [0.076, 6.491, 24.521], [0.289, 3.779, 14.941], [0.302, 7.174, 15.364], [3.493, 8.753, 19.583], [4.396, 9.017, 17.356], [7.943, 1.916, 16.45], [5.335, 6.584, 20.575], [2.888, 1.016, 18.903], [0.266, 3.864, 16.755], [9.332, 5.303, 17.004], [6.268, 0.612, 13.981], [8.682, 1.812, 14.95], [9.281, 2.575, 17.488], [3.521, 5.061, 17.406], [0.01, 1.412, 19.431], [8.331, 6.375, 12.773], [9.251, 7.975, 17.475], [8.359, 9.338, 14.185], [3.48, 3.698, 19.289], [0.08, 6.863, 16.985], [6.9, 3.326, 16.427], [7.272, 0.16, 16.586], [3.08, 0.731, 15.853], [1.817, 7.94, 19.595], [4.244, 8.033, 15.887], [5.961, 7.137, 17.131], [2.058, 3.55, 13.025], [6.917, 9.851, 14.886], [4.99, 1.8, 17.637], [3.256, 1.813, 17.116], [0.096, 6.668, 19.274]]}, "structure_after_r2SCAN": {"cell_angstrom": [10.5, 10.5, 30.0], "elements": "O Si O O O Si Si Si Si O O Si O O O O Si O O O O O O Si O Si O O O O O Si O O O O Si O O Si O O Si O Si Si O O O Si Si Si Si O Si Si O Si O O O Si Si O O O O O O O O O O Hf O O O Hf Hf Hf O O O Hf O O O O Hf Hf Hf Hf O Hf Hf O O O O O Hf Hf O O O Hf Hf Hf O O O O O O O Hf O O O O O O O Hf O O Hf Hf Hf O O Hf O O O O Hf O O O O O O Hf O O O O Mo O O Ti O O O O Ti O O O O O Mo O O O Mo Mo O O Mo O Mo O", "tags": "100111011111110000011000110101110111101010111000010100011101000001110001222211122121211111112122112221212221222211121112211212122111221122112212111111111111111111111111111111", "positions_angstrom": [[4.679, 10.246, 11.718], [4.524, 10.298, 5.708], [1.972, 4.996, 6.254], [3.171, 10.441, 9.637], [1.939, 4.151, 10.46], [2.666, 3.118, 11.543], [3.104, 3.962, 6.825], [9.79, 6.596, 12.067], [5.767, 9.246, 11.022], [0.864, 8.576, 10.088], [9.694, 6.634, 10.419], [0.628, 9.134, 11.598], [2.576, 1.532, 11.568], [7.747, 3.609, 10.59], [4.598, 0.019, 7.346], [3.506, 0.895, 5.045], [0.924, 6.164, 6.72], [7.426, 4.479, 6.102], [9.435, 8.549, 8.418], [5.588, 8.399, 14.516], [7.304, 9.584, 11.348], [1.912, 10.171, 6.65], [0.801, 6.593, 8.289], [9.848, 1.529, 6.053], [0.028, 7.957, 12.508], [7.214, 5.37, 13.348], [3.828, 8.836, 5.484], [7.995, 1.464, 11.923], [4.62, 3.964, 6.158], [3.576, 6.239, 15.734], [4.143, 5.971, 10.366], [10.426, 7.549, 9.271], [3.237, 8.404, 8.003], [3.275, 3.465, 16.055], [5.834, 5.446, 12.485], [0.241, 5.459, 12.692], [3.154, 0.076, 11.253], [7.57, 10.186, 7.302], [7.745, 3.841, 13.202], [2.565, 8.672, 6.529], [9.989, 10.282, 11.66], [9.697, 3.078, 6.459], [8.376, 3.017, 11.961], [5.527, 7.772, 11.583], [5.576, 6.248, 11.096], [2.15, 1.126, 5.928], [9.974, 0.565, 7.366], [9.91, 5.659, 6.336], [6.497, 2.114, 6.689], [3.424, 4.606, 9.883], [7.138, 0.727, 6.118], [8.505, 0.159, 11.153], [8.919, 4.444, 6.808], [8.658, 4.427, 8.426], [4.135, 9.626, 8.631], [7.326, 4.558, 9.353], [5.471, 9.198, 9.425], [0.466, 3.946, 13.161], [6.092, 4.233, 8.304], [2.104, 9.613, 12.024], [2.488, 2.455, 6.824], [8.942, 10.105, 8.184], [6.124, 3.7, 6.76], [1.508, 7.546, 6.046], [8.492, 1.073, 5.273], [6.784, 5.936, 10.038], [8.65, 0.373, 9.564], [9.995, 3.069, 12.19], [3.309, 4.565, 8.29], [6.03, 0.002, 5.172], [0.724, 1.404, 5.196], [4.147, 3.471, 10.88], [3.435, 2.63, 22.785], [5.185, 3.746, 23.066], [-0.061, 5.156, 22.585], [5.179, 5.117, 24.535], [1.747, 6.612, 20.656], [6.815, 0.112, 20.407], [6.965, 5.388, 20.438], [6.938, 1.163, 24.176], [6.936, 10.407, 22.594], [8.584, 1.212, 20.848], [1.684, 10.367, 24.548], [5.443, 2.864, 18.872], [6.933, 7.88, 22.777], [5.161, 9.367, 20.939], [6.923, 9.117, 18.988], [1.668, 9.202, 20.917], [6.936, 5.392, 16.847], [3.418, 0.014, 20.419], [-0.085, 5.288, 20.493], [1.554, 2.539, 19.365], [3.424, 5.157, 22.585], [8.748, 2.595, 19.385], [8.689, 3.745, 23.069], [8.682, 5.12, 24.536], [1.733, 1.224, 20.89], [5.254, 4.017, 20.788], [8.691, 10.368, 24.546], [5.186, 10.368, 24.549], [5.183, 8.998, 23.076], [5.362, 7.855, 18.662], [3.432, 10.406, 22.592], [-0.071, 3.897, 19.034], [-0.062, 2.63, 22.787], [3.429, 6.408, 24.17], [1.686, 3.748, 23.073], [-0.089, 0.047, 20.565], [-0.063, 10.408, 22.588], [-0.068, 7.882, 22.78], [5.189, 2.31, 24.596], [1.678, 7.561, 24.6], [8.704, 3.988, 20.954], [7.229, 6.575, 18.724], [7.21, 4.046, 18.874], [3.437, 1.161, 24.176], [5.134, 4.619, 17.586], [8.693, 6.513, 20.757], [7.012, 5.71, 14.907], [1.688, 2.31, 24.603], [5.184, 7.558, 24.598], [2.849, 8.635, 14.759], [7.084, 1.521, 18.804], [6.931, 6.411, 24.165], [0.095, 9.038, 19.163], [6.928, 5.156, 22.581], [3.496, 5.207, 20.364], [8.684, 8.998, 23.072], [-0.062, 1.159, 24.176], [8.68, 9.231, 20.885], [1.274, 5.201, 16.905], [8.721, 7.927, 19.267], [6.94, 2.631, 22.782], [8.679, 7.56, 24.597], [1.454, 7.857, 17.416], [1.685, 4.049, 20.919], [1.682, 8.998, 23.073], [3.431, 7.881, 22.786], [5.018, 1.296, 20.229], [1.311, 2.509, 17.233], [1.682, 5.118, 24.547], [8.687, 2.311, 24.603], [3.134, 6.258, 18.619], [-0.068, 6.412, 24.17], [0.147, 3.736, 14.765], [0.168, 7.059, 15.069], [3.327, 8.681, 19.246], [4.314, 9.036, 17.061], [7.823, 1.857, 16.152], [5.182, 6.507, 20.262], [2.763, 0.95, 18.582], [0.106, 3.824, 16.558], [9.216, 5.258, 16.791], [6.193, 0.612, 13.875], [8.65, 1.75, 14.704], [9.139, 2.515, 17.216], [3.353, 5.043, 17.061], [-0.129, 1.356, 19.11], [8.303, 6.387, 12.673], [9.115, 7.934, 17.168], [8.282, 9.335, 13.958], [3.333, 3.628, 18.972], [-0.046, 6.824, 16.7], [6.796, 3.284, 16.121], [7.225, 0.077, 16.384], [2.917, 0.718, 15.488], [1.654, 7.892, 19.294], [4.141, 8.01, 15.617], [5.759, 7.058, 16.89], [2.033, 3.554, 12.975], [6.842, 9.788, 14.693], [4.85, 1.738, 17.282], [3.11, 1.772, 16.768], [-0.023, 6.625, 18.971]]}, "run_times": ["melt and quench of 2 cells with the learned potential PET-MAD, 64 runs (174 atoms): 2,381 to 6,620 s each on 4 vCPUs (AMD EPYC, Intel Xeon).", "r²SCAN relaxation, 127 runs (174 atoms): 99 to 1,526 s each on 16 vCPUs (AMD EPYC, Intel Xeon).", "HSE06 single point, 4 runs (174 atoms): 614 to 946 s each on 16 vCPUs (AMD EPYC, Intel Xeon)."]}